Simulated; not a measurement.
{"formula": "CsSbPo2", "space_group": "P2_1/c", "property": "point defect", "of": {"defect": "Sr on Cs's site"}, "method": {"name": "r²SCAN+rVV10 supercell at one k-point, searched from several starting structures in PBEsol, corrected for its size, and set against HSE06's band edges", "program": "VASP 6.6.1, with our DFT code for the band edges and the permittivity, and pydefect 0.10.1 for the correction", "known_error": "Twenty donors' levels were 0.15 eV from measured ones on average, but the seven deeper than 0.1 eV were 0.4 off and the worst 1.4; formation energies were 0.5 eV off for Schottky and Frenkel pairs, nearly all in halides, and a like calculation of neutral oxygen vacancies was 0.8 eV off."}, "notes": ["Charges from +1 to −1 were calculated, in a supercell of 48 atoms whose images lie 11.1 Å apart. There, at one mean-value k-point, away from Γ, VASP relaxed twelve defect structures with PBEsol, and then, with r²SCAN+rVV10, the best at each charge that the defect held. A relaxation stops, often at its first step in the second functional, once it is predicted to gain under 4 meV more in the first or 8 meV in the second, and that gain is counted. One that runs out of steps may have up to 50 meV left. The size correction (after Kumagai and Oba) uses a static permittivity of 10 to 34 by axis.", "Only the nearest neighbours are listed, so longer bonds may be left out.", "The remaining notes are on the crystal's structure and ground state.", "Rough estimates, from structures that learned potentials relaxed, put some other structures of this formula higher, and DFT didn't calculate them.", "Nearly all the compounds of Po from which the hull is built are copies of like elements' compounds, so a missing competing phase is likelier than usual.", "The ground state's band edges weren't searched for again with spin–orbit coupling, so its gap with that may be too wide. The ground state's two gaps alone don't show whether spin–orbit coupling has inverted the bands.", "Without spin–orbit coupling, the gap in r²SCAN+rVV10 of a compound of Pb, Bi or Po can be far wider than the real one, as it is in PbTe and Bi₂Te₃.", "With spin–orbit coupling a gap in r²SCAN+rVV10 is usually too narrow, unless the bands are inverted, so it needn't be nearer the real one than the gap without."], "values": {"host_band_gap_eV": 0.75, "stable_charges": [1, 0], "transition_levels": [{"charges": "+1/0", "above_valence_band_eV": 0.74, "below_conduction_band_eV": 0.01, "kind": "shallow donor"}], "formation_energy_with_fermi_level_at_valence_band_top_eV": {"+1": 0.24, "0": 0.98, "-1": 1.95}, "formation_energy_with_fermi_level_in_mid_gap_eV": 0.62, "growth_for_these_energies": {"favours_the_defect": "most", "chemical_potentials_from_elements_at_0_K_eV": {"Sr": -3.46, "Cs": -1.96}, "in_equilibrium_with": ["the phases into which the crystal would decompose, in its place", "solid Cs₂Po₃ (structure by analogy)", "solid Cs₂Po₅ (structure by analogy)", "solid SrPo"]}}, "structure": {"cell": {"a": 7.769, "b": 11.117, "c": 8.245, "beta": 103.47}, "sites": [["Cs", "4e", 0.1905, 0.0479, 0.2784], ["Sb", "4e", 0.4099, 0.6716, 0.3715], ["Po", "4e", 0.1449, 0.7564, 0.5354], ["Po", "4e", 0.3229, 0.0782, 0.7883]], "relaxed_in": "r²SCAN+rVV10", "starting_structure": "a guess, made by putting other elements into another crystal's structure, with its cell estimated from like compounds, by learned potentials and a fit to DFT's volumes"}, "ground_state": {"method": "r²SCAN+rVV10", "program": "our DFT code", "energy_above_hull_meV_per_atom": 20, "magnetic_order": "none"}, "notes_on_the_results": {"notes": ["Aligned by the mean electrostatic potential, HSE06's valence-band top lies 0.17 eV below r²SCAN+rVV10's, and its conduction-band bottom 0.10 eV above r²SCAN+rVV10's, whose gap is 0.48 eV with the supercell's settings. These values leave out spin–orbit coupling, which narrows the ground state's gap by 0.19 eV. Unless it is said below, a deep level stays put while those edges move, so its depth changes by that edge's shift.", "The level (+1/0) is shallow: no deeper state of its electron was found by a search that began in PBEsol, and a hydrogen-like model with a calculated band mass of 0.21 free-electron masses binds it by under 0.01 eV. No negative state was found to be stable in the gap (though the crossing (+1/−1) lies only 0.10 eV inside the conduction band).", "At a charge of +1, it has 8 Po at 3.47 to 4.09 Å, 4 Sb at 4.05 to 4.52 Å and 1 Cs at 4.75 Å, where Cs had 5 Sb at 3.85 to 4.85 Å, 9 Po at 3.91 to 4.41 Å and 1 Cs at 4.96 Å (of which 1 Sb is now 5.32 Å away and 1 Po is now 4.54 Å away), and lies 0.7 Å off the site, and 2 Po atoms have moved 1.4 to 1.5 Å off their sites.", "At a charge of −1 it or the atoms near it can rearrange, but the best such structure that was found misses being stable by 0.22 eV where it comes nearest: it has 8 Po at 3.46 to 4.11 Å, 4 Sb at 4.11 to 4.51 Å and 1 Cs at 4.69 Å, where Cs had 5 Sb at 3.85 to 4.85 Å, 9 Po at 3.91 to 4.41 Å and 1 Cs at 4.96 Å (of which 1 Sb is now 5.16 Å away and 1 Po is now 4.50 Å away), and lies 0.7 Å off the site, and 2 Po atoms have moved 1.1 to 1.3 Å towards the defect's site.", "These energies put the crystal 20 meV per atom above its competing phases of other formulas, which is within the functional's error, so it is taken as level with them, which narrows the chemical potentials' range or fixes them."]}, "run_times": {"this_property": ["Our DFT code, r²SCAN single point (16 atoms, 12 k-points): 47 s on 4 vCPUs (Intel Xeon).", "Our DFT code, r²SCAN single point (16 atoms, 60 k-points): 35 s on 16 vCPUs (Intel Xeon).", "Our DFT code, r²SCAN single point with band energies, 3 runs (16 atoms, 45 k-points): from 19 s (bands at 4 k-points) to 62 s (bands at 100 k-points) on 16 vCPUs (Intel Xeon), summing to 2.1 min.", "Our DFT code, HSE06 single point with band energies (16 atoms, 20 k-points, bands at 5 k-points): 4.0 min on 32 vCPUs (AMD EPYC).", "Our DFT code, r²SCAN DFPT Γ-point phonons, permittivity and Born charges with their ground state (16 atoms, 60 k-points): 2.4 h on 16 vCPUs (Intel Xeon).", "pydefect, finite-size charge corrections, 16 runs: 2 to 4 s each on 4 vCPUs (AMD EPYC), summing to 48 s.", "Its runs, timed or not, include those on the perfect crystal, and any on an element, but not those behind its hull of competing phases."]}}